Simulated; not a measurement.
{"formula": "Ca2Pd5Zn2In", "space_group": "P4/mbm", "property": "plasma frequency and Fermi velocity", "method": {"name": "r²SCAN", "program": "The DFT code and BoltzTraP2 26.3.1", "known_error": "In our tests on 28 metals, its plasma frequencies missed the measured ones by 13% in the median and were mostly too high, most of all in the magnets Fe and FeSn, at 1.7 and 2.6 times the measured."}, "notes": ["BoltzTraP2 interpolated the bands from 1053 irreducible k-points. The sums over the Fermi surface are at 300 K, without spin–orbit coupling. The plasma frequency is Drude's, unscreened. All electrons are taken to have one mean free path λ, which isn't calculated. Correlations that make electrons heavier are left out."], "structure": {"cell": {"a": 9.779, "c": 3.712}, "sites": [["Ca", "4g", 0.1751, 0.6751, 0], ["Pd", "2c", 0, 0.5, 0.5], ["Pd", "8j", 0.0675, 0.2069, 0.5], ["Zn", "4g", 0.3775, 0.8775, 0], ["In", "2a", 0, 0, 0]], "relaxed_in": "r²SCAN", "starting_structure": "a calculated one from the Alexandria database"}, "values": {"plasma_frequency_eV": 4.1, "rms_fermi_velocity_1e5_m_per_s": 6.22, "resistivity_times_mean_free_path_1e-16_ohm_m2": 19.5, "lowest_plasma_frequency_eV": 3.37, "highest_plasma_frequency_eV": 5.26, "resistivity_times_mean_free_path_along_best_axis_1e-16_ohm_m2": 13.1, "resistivity_times_mean_free_path_along_worst_axis_1e-16_ohm_m2": 25.9}, "ground_state": {"method": "r²SCAN", "program": "dft", "energy_above_hull_meV_per_atom": 3, "magnetic_order": "none"}, "notes_on_the_results": {"notes": ["The plasma frequency is 3.37 eV in the ab plane and 5.26 along c, with a root mean square of 4.10. On their own k-mesh, these sums have 0.29 states per eV and atom at the Fermi level.", "The resistivity times λ is 25.9 × 10⁻¹⁶ Ω m² in the ab plane and 13.1 along c, with a harmonic mean of 19.5."]}, "run_times": {"this_property": ["r²SCAN single point with band energies, 10 runs (20 atoms, 126 k-points): from 22 s (bands at 36 k-points) to 3.3 min (bands at 320 k-points) on 16 vCPUs, summing to 10 min.", "BoltzTraP2, band interpolation and Boltzmann transport, 5 runs (20 atoms, 9 bands): from 6 s (36 irreducible k-points) to 16 s (1,053 irreducible k-points) on 4 vCPUs (AMD EPYC), summing to 45 s.", "Together these used 2.8 vCPU-hours."]}}